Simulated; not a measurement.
{"formula": "KYZnTe3", "space_group": "Cmcm", "property": "effective masses", "method": {"name": "r²SCAN+rVV10 without spin–orbit coupling or phonons, as the bare bands' conductivity masses, averaged over each edge's carriers at 300 K", "program": "The DFT code and BoltzTraP2 26.3.1", "known_error": "In our tests against HSE06 with spin–orbit coupling, r²SCAN's mean masses were 8% off for the electrons of 12 semiconductors and 13% off for the holes of nine, which were mostly too light."}, "notes": ["A carrier's mass is the harmonic mean over directions.", "The distance to the next band is the least at one k-point, among the states within 0.1 eV of the edge.", "Spin–orbit coupling on its heavy atoms can change the masses markedly.", "Coordinates of k are in the reciprocal axes of the conventional cell.", "The remaining notes are on the crystal's structure and ground state.", "The gap in r²SCAN+rVV10 is typically 20 to 30% too narrow, by our tests.", "With spin–orbit coupling a gap in r²SCAN+rVV10 is usually too narrow, so it needn't be nearer the real one than the gap without."], "structure": {"cell": {"a": 4.357, "b": 15.396, "c": 11.595}, "sites": [["K", "4c", 0, 0.2489, 0.25], ["Y", "4a", 0, 0, 0], ["Zn", "4c", 0, 0.5368, 0.25], ["Te", "4c", 0, 0.9297, 0.25], ["Te", "8f", 0, 0.3671, 0.5621]], "relaxed_in": "r²SCAN+rVV10", "starting_structure": "a calculated one from the Alexandria database"}, "values": {"electron_mass_mₑ": 0.53, "electron_masses_by_direction_mₑ": {"along a": 0.24, "along c": 1.2, "along b": 1.5}, "electron_density_of_states_mass_mₑ": 0.78, "effective_density_of_conduction_states_at_300_K_per_cm3": 1.7e+19, "conduction_bottom_at": "zone-boundary point k = (0, 1, 0)", "distance_to_the_next_conduction_band_eV": 0.19, "hole_mass_mₑ": 0.46, "hole_masses_by_direction_mₑ": {"along a": 0.18, "along c": 1.6, "along b": 1.8}, "hole_density_of_states_mass_mₑ": 0.75, "effective_density_of_valence_states_at_300_K_per_cm3": 1.6e+19, "valence_top_at": "Γ", "distance_to_the_next_valence_band_eV": 0.09}, "ground_state": {"method": "r²SCAN+rVV10", "program": "dft", "energy_above_hull_meV_per_atom": 15, "magnetic_order": "none"}, "run_times": {"this_property": ["r²SCAN+rVV10 single point with band energies, 6 runs (12 atoms, 24 k-points): from 9 s (bands at 34 k-points) to 48 s (bands at 320 k-points) on 16 vCPUs (Intel Xeon), summing to 2.3 min.", "BoltzTraP2, band interpolation and Boltzmann transport (12 atoms, 6 bands, 626 irreducible k-points): 10 s on 4 vCPUs (Intel Xeon).", "Together these used 38 vCPU-minutes."]}}